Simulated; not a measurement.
{"formula": "Sc2HfAu3", "space_group": "Cmmm", "property": "plasma frequency and Fermi velocity", "method": {"name": "r²SCAN", "program": "The DFT code and BoltzTraP2 26.3.1", "known_error": "In our tests on 28 metals, its plasma frequencies missed the measured ones by 13% in the median and were mostly too high, most of all in the magnets Fe and FeSn, at 1.7 and 2.6 times the measured."}, "notes": ["BoltzTraP2 interpolated the bands from 760 irreducible k-points. The sums over the Fermi surface are at 300 K, without spin–orbit coupling. The plasma frequency is Drude's, unscreened. All electrons are taken to have one mean free path λ, which isn't calculated. Correlations that make electrons heavier are left out."], "structure": {"cell": {"a": 4.801, "b": 14.408, "c": 3.37}, "sites": [["Sc", "4i", 0, 0.3312, 0], ["Hf", "2a", 0, 0, 0], ["Au", "2c", 0.5, 0, 0.5], ["Au", "4j", 0, 0.1629, 0.5]], "relaxed_in": "r²SCAN", "starting_structure": "a calculated one from the Alexandria database"}, "values": {"plasma_frequency_eV": 5.11, "rms_fermi_velocity_1e5_m_per_s": 5.02, "resistivity_times_mean_free_path_1e-16_ohm_m2": 9.93, "lowest_plasma_frequency_eV": 4.9, "highest_plasma_frequency_eV": 5.46, "resistivity_times_mean_free_path_along_best_axis_1e-16_ohm_m2": 8.96, "resistivity_times_mean_free_path_along_worst_axis_1e-16_ohm_m2": 10.7}, "ground_state": {"method": "r²SCAN", "program": "dft", "energy_above_hull_meV_per_atom": 60, "magnetic_order": "none"}, "notes_on_the_results": {"notes": ["The plasma frequency is 5.46 eV along c, 4.94 along a and 4.90 along b, with a root mean square of 5.11. On their own k-mesh, these sums have 0.77 states per eV and atom at the Fermi level.", "The resistivity times λ is 8.96 × 10⁻¹⁶ Ω m² along c, 10.4 along a and 10.7 along b, with a harmonic mean of 9.93."]}, "run_times": {"this_property": ["r²SCAN single point with band energies (6 atoms, 384 k-points, bands at 126 k-points): 20 s on 4 vCPUs (AMD EPYC).", "r²SCAN single point with band energies, 4 runs (6 atoms, 384 k-points): from 6 s (bands at 320 k-points) to 12 s (bands at 760 k-points) on 16 vCPUs (AMD EPYC), summing to 38 s.", "BoltzTraP2, band interpolation and Boltzmann transport, 3 runs (6 atoms, 6 bands): from 7 s (126 irreducible k-points) to 9 s (760 irreducible k-points) on 4 vCPUs (AMD EPYC), summing to 24 s.", "Together these used 13 vCPU-minutes."]}}